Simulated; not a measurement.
{"formula": "MnCoGe", "space_group": "P3m1", "property": "Bader charges", "method": {"name": "r²SCAN, with Bader's analysis of the density", "program": "our DFT code", "known_error": "In our tests on over 100 crystals, our DFT code's and VASP's mean charges of an element differed by 0.01 e in the median, and by about 0.3 e at most, in perchlorates, where our DFT code's match a calculation with all the electrons."}, "notes": ["Sites are numbered by element in the order of the structure's list, and are given only where an element's atoms differ by 0.05 e or more.", "A Bader charge is not an oxidation state: in a salt it's usually smaller, and in an alloy it also counts how the atoms share the space.", "Our own script averages the atoms' charges, and gives any maximum of the density on a bond between two like atoms of a non-metal or metalloid to those atoms.", "Electrons between the atoms, as in an electride, count as an atom's unless the density has a maximum there.", "The remaining notes are on the crystal's structure and ground state.", "r²SCAN puts the magnetic metals Cr, Fe and Co too low in energy beside many of their compounds, so one that has been made can seem unstable, most of all where that element is among its competing phases.", "r²SCAN can give a metal moments that are too large, or that the real one lacks, and can choose the wrong order.", "r²SCAN's large moments on Mn made several metals' volumes over 5% too large in our tests."], "caution": "The crystal's structure or ground state is in some doubt; see the notes after the results.", "values": {"mean_charges_e": {"Mn": 0.67, "Co": -0.34, "Ge": -0.33}, "charges_of_unlike_sites_e": {"Ge1": -0.37, "Ge2": -0.3}, "mean_basin_volumes_Å3": {"Mn": 10.9, "Co": 12.5, "Ge": 15.1}}, "structure": {"cell": {"a": 4.05, "c": 5.414}, "sites": [["Mn", "1a", 0, 0, 0], ["Mn", "1a", 0, 0, 0.4982], ["Co", "1b", "1/3", "2/3", 0.2178], ["Co", "1c", "2/3", "1/3", 0.7159], ["Ge", "1b", "1/3", "2/3", 0.7556], ["Ge", "1c", "2/3", "1/3", 0.26]], "relaxed_in": "r²SCAN", "starting_structure": "a calculated one from the Materials Project"}, "ground_state": {"method": "r²SCAN", "program": "our DFT code", "energy_above_hull_meV_per_atom": 66, "magnetic_order": "antiferromagnetic", "kind_of_order_is_decided_in_this_method": false}, "notes_on_the_results": {"notes": ["The remaining notes are on the crystal's structure and ground state.", "The crystal's structure is within 0.1 Å of space group P6_3mc.", "The crystal's relaxation began in space group P6_3/mmc with 6 atoms in the primitive cell, and didn't keep that symmetry.", "The crystal lies 66 meV per atom above another structure of this formula, one built by analogy with a form of MnRhGe, in space group Ima2.", "Another structure of this formula, one from the Materials Project in space group Pnma, lies 45 meV per atom below the crystal.", "The magnetic order is undecided, since the lowest states are too close to rank with confidence.", "Against the structure on which the magnetic orders were first compared, the lowest one's relaxation strains the crystal by up to 1.4% and shifts atoms by up to 0.14 Å."]}, "run_times": {"this_property": ["Our DFT code, r²SCAN single point with Bader charges (12 atoms, 720 k-points, spin-polarised): 27 s on 16 vCPUs (AMD EPYC)."]}}